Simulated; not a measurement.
{"formula": "In3TeSe3", "space_group": "R-3", "property": "plasma frequency and Fermi velocity", "method": {"name": "r²SCAN+rVV10", "program": "The DFT code and BoltzTraP2 26.3.1", "known_error": "In our tests on 28 metals, its plasma frequencies missed the measured ones by 13% in the median and were mostly too high, most of all in the magnets Fe and FeSn, at 1.7 and 2.6 times the measured."}, "notes": ["BoltzTraP2 interpolated the bands from 892 irreducible k-points. The sums over the Fermi surface are at 300 K, without spin–orbit coupling. The plasma frequency is Drude's, unscreened. All electrons are taken to have one mean free path λ, which isn't calculated. Correlations that make electrons heavier are left out."], "caution": "Some of these results are doubtful; see the notes after them.", "structure": {"cell": {"a": 6.995, "c": 29.294}, "sites": [["In", "18f", 0.0003, 0.3521, 0.4285], ["Te", "6c", 0, 0, 0.1668], ["Se", "18f", 0.0008, 0.3174, 0.6149]], "relaxed_in": "r²SCAN+rVV10", "starting_structure": "a calculated one from the Alexandria database"}, "values": {"plasma_frequency_eV": 1.22, "rms_fermi_velocity_1e5_m_per_s": 2.9, "resistivity_times_mean_free_path_1e-16_ohm_m2": 109, "lowest_plasma_frequency_eV": 1.07, "highest_plasma_frequency_eV": 1.29, "resistivity_times_mean_free_path_along_best_axis_1e-16_ohm_m2": 96.3, "resistivity_times_mean_free_path_along_worst_axis_1e-16_ohm_m2": 146}, "ground_state": {"method": "r²SCAN+rVV10", "program": "dft", "energy_above_hull_meV_per_atom": 109, "magnetic_order": "none"}, "notes_on_the_results": {"notes": ["The plasma frequency is 1.29 eV in the ab plane and 1.07 along c, with a root mean square of 1.22. On their own k-mesh, these sums have 0.20 states per eV and atom at the Fermi level.", "The resistivity times λ is 96.3 × 10⁻¹⁶ Ω m² in the ab plane and 146 along c, with a harmonic mean of 109.", "In this method it has few carriers, whose number rests on a slight overlap of the bands, so these figures are only rough."]}, "run_times": {"this_property": ["r²SCAN+rVV10 single point with band energies, 7 runs (14 atoms, 108 k-points): from 11 s (bands at 35 k-points) to 75 s (bands at 892 k-points) on 16 vCPUs (AMD EPYC), summing to 4.6 min.", "BoltzTraP2, band interpolation and Boltzmann transport, 4 runs (14 atoms, 3 bands): from 2 s (35 irreducible k-points) to 4 s (892 irreducible k-points) on 4 vCPUs, summing to 10 s.", "Together these used 75 vCPU-minutes."]}}